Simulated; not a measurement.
{"material": "amorphous B₀.₈P₀.₂O₁.₇ on monolayer WS₂", "family": "amorphous insulators on monolayer channels", "design": {"channel": "WS2", "host": "B", "guest": "P", "share": 0.2, "nitrogen": 0}, "what": "one cell of amorphous B₀.₈P₀.₂O₁.₇", "formula": "B37O78P9", "method": "Quenched from the melt with the learned potential PET-MAD, which also gave the vibrations, and relaxed with its cell in r²SCAN (our DFT code). The gap with vibrations is from one snapshot, so its difference from the gap at rest is noisy. A gap is at Γ. It passes over one filled level for every 20 anions, and up to as many empty ones that are spread over fewer than ten atoms. The optical permittivity is from r²SCAN in VASP.", "check_against_measurements": {"summary": "This method failed its check, against 20 barriers for holes by photoemission on MoS₂ and WS₂ of one or more layers. A change of insulator was 1.31 eV off (root mean square), where 0.5 was allowed and predicting no change gives 1.28. The values were 1.0 eV off, and the worst, one each of TiO₂ and ZnO, 2.5 eV. Three changes of channel on silica were 0.95 eV off, against 0.57. Six conduction edges by internal photoemission were from 0.4 eV too low to 1.4 eV too high. These figures are from before hydrogen was tethered to the anions in the melt. The channel's gap, which the barrier for electrons subtracts, is unchecked, as are the density, the permittivity and the bonds.", "properties": {}}, "caveats": ["By our own rule, a cell is partly crystallised if its cations' strongest Bragg peak is over half a perfect crystal's. Glassy ones have 0.15 to 0.4 of it, and some lie between.", "The hybrid's gaps of these glasses can miss those of real films by about 2 eV either way. Silica's is 9.9 eV against a measured 8.9 (Afanas'ev and Stesmans, 2000)."], "quench_ps": 13.8, "partly_crystallised": false, "density_g_cm3": 1.693, "optical_permittivity_zz": 1.929, "gap_ev": {"r2scan": 6.233, "hse06": 7.213, "dielectric_dependent_pbe0": 10.602, "dielectric_dependent_pbe0_with_vibrations": 10.023}, "cations": {"B": {"anions_around": 3.0, "median_bond_angstrom": 1.365}, "P": {"anions_around": 4.0, "median_bond_angstrom": 1.565}}, "largest_force_left_ev_angstrom": 0.055, "structure_from_learned_potential": {"lattice_angstrom": [[12.67, 0.0, 0.0], [0.0, 12.67, 0.0], [0.0, 0.0, 12.67]], "sites_fractional": [["O", 0.9186, 0.2457, 0.2226], ["O", 0.3957, 0.7938, 0.1885], ["O", 0.6568, 0.1786, 0.0037], ["O", 0.957, 0.527, 0.0575], ["O", 0.0059, 0.5026, 0.434], ["O", 0.1115, 0.0254, 0.6351], ["O", 0.4117, 0.7322, 0.0141], ["B", 0.1362, 0.1061, 0.3411], ["O", 0.9227, 0.6691, 0.1704], ["O", 0.9453, 0.7722, 0.4667], ["O", 0.6622, 0.53, 0.5084], ["O", 0.2131, 0.8111, 0.1972], ["O", 0.3666, 0.5084, 0.8012], ["O", 0.6602, 0.248, 0.831], ["B", 0.3117, 0.4581, 0.7248], ["O", 0.2383, 0.6206, 0.8815], ["B", 0.9939, 0.7327, 0.5558], ["B", 0.9438, 0.3551, 0.8287], ["O", 0.0112, 0.1438, 0.5355], ["P", 0.8903, 0.1676, 0.5183], ["O", 0.9121, 0.4106, 0.9141], ["B", 0.6321, 0.2918, 0.7379], ["P", 0.4653, 0.3514, 0.617], ["B", 0.9534, 0.1236, 0.0251], ["B", 0.8341, 0.3083, 0.2012], ["O", 0.7671, 0.2833, 0.1208], ["B", 0.0481, 0.9587, 0.0794], ["O", 0.4631, 0.2762, 0.5306], ["O", 0.1096, 0.353, 0.6193], ["B", 0.2585, 0.044, 0.3784], ["B", 0.0898, 0.2753, 0.0151], ["B", 0.9706, 0.4374, 0.0016], ["O", 0.6521, 0.9621, 0.955], ["O", 0.3769, 0.2394, 0.078], ["P", 0.3193, 0.026, 0.863], ["P", 0.2737, 0.1784, 0.0482], ["B", 0.1077, 0.7943, 0.709], ["O", 0.0513, 0.1562, 0.3074], ["O", 0.4093, 0.6836, 0.8345], ["O", 0.9598, 0.9583, 0.3895], ["B", 0.6065, 0.2278, 0.9215], ["O", 0.4263, 0.0221, 0.8233], ["B", 0.7417, 0.549, 0.4387], ["O", 0.7815, 0.7864, 0.1336], ["P", 0.7234, 0.4796, 0.2316], ["O", 0.8701, 0.2978, 0.7691], ["B", 0.1628, 0.4464, 0.6111], ["O", 0.3492, 0.9949, 0.4089], ["O", 0.6839, 0.763, 0.9758], ["O", 0.3902, 0.8015, 0.437], ["B", 0.468, 0.281, 0.0364], ["B", 0.0775, 0.3004, 0.7069], ["O", 0.7431, 0.0864, 0.16], ["B", 0.4304, 0.4758, 0.3391], ["B", 0.1135, 0.5189, 0.4328], ["O", 0.2977, 0.6493, 0.2521], ["O", 0.9678, 0.0302, 0.0745], ["O", 0.878, 0.2844, 0.568], ["O", 0.7069, 0.3128, 0.661], ["B", 0.9531, 0.1965, 0.3119], ["O", 0.0469, 0.3528, 0.7974], ["O", 0.0462, 0.7993, 0.622], ["B", 0.2997, 0.7494, 0.2153], ["B", 0.1703, 0.9845, 0.7149], ["O", 0.2131, 0.4884, 0.6978], ["O", 0.8867, 0.1955, 0.3977], ["O", 0.1179, 0.9538, 0.9972], ["O", 0.8502, 0.4584, 0.6537], ["B", 0.5279, 0.3939, 0.1927], ["B", 0.4487, 0.7929, 0.0965], ["O", 0.2845, 0.9218, 0.9223], ["O", 0.1749, 0.4958, 0.5178], ["O", 0.5392, 0.8522, 0.0834], ["O", 0.2983, 0.1233, 0.9389], ["O", 0.1724, 0.0019, 0.325], ["B", 0.0669, 0.1222, 0.6263], ["O", 0.2313, 0.0492, 0.7771], ["O", 0.8374, 0.574, 0.4738], ["B", 0.3697, 0.8938, 0.4206], ["O", 0.4392, 0.4275, 0.2419], ["B", 0.1739, 0.7051, 0.8658], ["O", 0.5173, 0.488, 0.4001], ["O", 0.1624, 0.7806, 0.9424], ["P", 0.9625, 0.8454, 0.3686], ["O", 0.2357, 0.1089, 0.1315], ["O", 0.1995, 0.2724, 0.0157], ["O", 0.8405, 0.6662, 0.001], ["P", 0.6048, 0.8602, 0.9756], ["O", 0.6253, 0.4058, 0.2402], ["B", 0.769, 0.7385, 0.0376], ["O", 0.2246, 0.1462, 0.397], ["O", 0.9882, 0.6275, 0.5709], ["B", 0.1138, 0.8364, 0.2279], ["O", 0.8186, 0.4009, 0.2554], ["O", 0.8526, 0.1569, 0.001], ["B", 0.1863, 0.8838, 0.9553], ["O", 0.0371, 0.1845, 0.9947], ["O", 0.3545, 0.3747, 0.6681], ["O", 0.5262, 0.3482, 0.096], ["O", 0.0474, 0.3706, 0.0377], ["O", 0.0712, 0.8009, 0.3219], ["O", 0.51, 0.4644, 0.5884], ["O", 0.8733, 0.8048, 0.2929], ["O", 0.5241, 0.818, 0.8895], ["B", 0.941, 0.5635, 0.4945], ["B", 0.3365, 0.6044, 0.8414], ["O", 0.732, 0.5393, 0.1332], ["B", 0.2628, 0.5766, 0.3232], ["B", 0.861, 0.7534, 0.1985], ["O", 0.1167, 0.7088, 0.7735], ["B", 0.5615, 0.4946, 0.4963], ["O", 0.5297, 0.3173, 0.7184], ["O", 0.5034, 0.2555, 0.9381], ["P", 0.7535, 0.1642, 0.0768], ["O", 0.3344, 0.5112, 0.3696], ["O", 0.1692, 0.8799, 0.7367], ["O", 0.7221, 0.5518, 0.3305], ["P", 0.8259, 0.3465, 0.6637], ["B", 0.9023, 0.6177, 0.0756], ["O", 0.0733, 0.1931, 0.7066], ["O", 0.1579, 0.5659, 0.3468], ["B", 0.4473, 0.7455, 0.9125], ["O", 0.8141, 0.0931, 0.5591], ["O", 0.0476, 0.8912, 0.1626]]}, "structure_after_r2scan": {"lattice_angstrom": [[12.498, -0.411, 0.442], [-0.411, 12.458, 0.016], [0.442, 0.016, 12.163]], "sites_fractional": [["O", 0.8832, 0.1656, 0.2462], ["O", 0.3903, 0.8153, 0.1383], ["O", 0.6355, 0.1315, 0.0155], ["O", 0.9607, 0.5165, 0.0952], ["O", 0.9766, 0.5689, 0.4355], ["O", 0.1811, 0.0847, 0.6322], ["O", 0.4309, 0.7302, 0.9685], ["B", 0.1349, 0.1427, 0.358], ["O", 0.9087, 0.6643, 0.2009], ["O", 0.9533, 0.8883, 0.4703], ["O", 0.6368, 0.5642, 0.5024], ["O", 0.2041, 0.8115, 0.165], ["O", 0.3829, 0.5107, 0.7345], ["O", 0.6413, 0.2244, 0.847], ["B", 0.3288, 0.4481, 0.6632], ["O", 0.2525, 0.6289, 0.7989], ["B", 0.9976, 0.8246, 0.5484], ["B", 0.9308, 0.374, 0.8373], ["O", 0.0178, 0.1178, 0.5605], ["P", 0.8925, 0.1343, 0.5602], ["O", 0.9093, 0.4186, 0.9366], ["B", 0.6175, 0.251, 0.7459], ["P", 0.4754, 0.3028, 0.6052], ["B", 0.9367, 0.0953, 0.0143], ["B", 0.8042, 0.2312, 0.2395], ["O", 0.7334, 0.2176, 0.1589], ["B", 0.0361, 0.9328, 0.0303], ["O", 0.4711, 0.2255, 0.5162], ["O", 0.1192, 0.3354, 0.6152], ["B", 0.2626, 0.0887, 0.3729], ["B", 0.0729, 0.2571, 0.0469], ["B", 0.9639, 0.4285, 0.0299], ["O", 0.7172, 0.9376, 0.9125], ["O", 0.3608, 0.2394, 0.1237], ["P", 0.3556, 0.0602, 0.8808], ["P", 0.2629, 0.1739, 0.0785], ["B", 0.1312, 0.8492, 0.6911], ["O", 0.0435, 0.1815, 0.3358], ["O", 0.4404, 0.6847, 0.7797], ["O", 0.9536, 0.0058, 0.3038], ["B", 0.5906, 0.2018, 0.9478], ["O", 0.4719, 0.0702, 0.8803], ["B", 0.742, 0.5621, 0.4687], ["O", 0.7749, 0.7748, 0.1443], ["P", 0.7326, 0.4235, 0.2913], ["O", 0.8455, 0.3321, 0.7809], ["B", 0.1601, 0.4309, 0.568], ["O", 0.3572, 0.0392, 0.3736], ["O", 0.6997, 0.7394, 0.9723], ["O", 0.3424, 0.8355, 0.382], ["B", 0.4667, 0.2735, 0.0945], ["B", 0.071, 0.302, 0.7134], ["O", 0.723, 0.0115, 0.1468], ["B", 0.4041, 0.5017, 0.376], ["B", 0.0821, 0.5482, 0.4182], ["O", 0.2999, 0.6627, 0.224], ["O", 0.9476, 0.9882, 0.0186], ["O", 0.889, 0.2616, 0.5886], ["O", 0.6998, 0.2715, 0.6647], ["B", 0.9394, 0.126, 0.3331], ["O", 0.0337, 0.3713, 0.7922], ["O", 0.0617, 0.8794, 0.6182], ["B", 0.2968, 0.7621, 0.1801], ["B", 0.2304, 0.0311, 0.7084], ["O", 0.2445, 0.4846, 0.6136], ["O", 0.8734, 0.1277, 0.4373], ["O", 0.1205, 0.9412, 0.9531], ["O", 0.8146, 0.443, 0.6127], ["B", 0.5216, 0.3848, 0.2608], ["B", 0.4586, 0.8009, 0.0504], ["O", 0.3096, 0.946, 0.9208], ["O", 0.1178, 0.4678, 0.4784], ["O", 0.5561, 0.8599, 0.0404], ["O", 0.2956, 0.1478, 0.9522], ["O", 0.161, 0.0362, 0.3811], ["B", 0.0859, 0.1316, 0.6424], ["O", 0.3088, 0.0825, 0.7668], ["O", 0.813, 0.6407, 0.5022], ["B", 0.3515, 0.9333, 0.3773], ["O", 0.4341, 0.4408, 0.2865], ["B", 0.2006, 0.721, 0.8126], ["O", 0.4579, 0.5092, 0.469], ["O", 0.2102, 0.7816, 0.9047], ["P", 0.9586, 0.8933, 0.3437], ["O", 0.2252, 0.0783, 0.1432], ["O", 0.1823, 0.263, 0.0666], ["O", 0.8335, 0.6329, 0.0283], ["P", 0.6443, 0.8456, 0.9418], ["O", 0.609, 0.3967, 0.3259], ["B", 0.7697, 0.7162, 0.0489], ["O", 0.2396, 0.1947, 0.3605], ["O", 0.9799, 0.7182, 0.5515], ["B", 0.1049, 0.8385, 0.194], ["O", 0.7917, 0.3185, 0.3089], ["O", 0.8383, 0.1365, 0.0067], ["B", 0.2098, 0.8889, 0.9249], ["O", 0.0292, 0.1614, 0.0144], ["O", 0.3624, 0.3464, 0.6397], ["O", 0.5271, 0.3211, 0.1711], ["O", 0.0252, 0.3496, 0.0629], ["O", 0.0656, 0.8418, 0.3042], ["O", 0.5555, 0.4055, 0.5835], ["O", 0.8649, 0.8196, 0.3044], ["O", 0.5754, 0.801, 0.8449], ["B", 0.9217, 0.6407, 0.4945], ["B", 0.3568, 0.6094, 0.7731], ["O", 0.7499, 0.475, 0.1827], ["B", 0.2512, 0.6058, 0.3117], ["B", 0.8504, 0.7522, 0.214], ["O", 0.1355, 0.7482, 0.7312], ["B", 0.5518, 0.4915, 0.513], ["O", 0.5138, 0.26, 0.7177], ["O", 0.5085, 0.2601, 0.9901], ["P", 0.7316, 0.1112, 0.0845], ["O", 0.3117, 0.5513, 0.3774], ["O", 0.2058, 0.9247, 0.7296], ["O", 0.7748, 0.4926, 0.3866], ["P", 0.8115, 0.3349, 0.6593], ["B", 0.8955, 0.599, 0.109], ["O", 0.0602, 0.1936, 0.7329], ["O", 0.1426, 0.6043, 0.3364], ["B", 0.4815, 0.7382, 0.8648], ["O", 0.8243, 0.0664, 0.6367], ["O", 0.0338, 0.8659, 0.12]]}, "run_times": ["r²SCAN and HSE06 on the channel in our DFT code, 2 runs (3 to 12 atoms): 22 to 28 s each on 16 vCPUs (AMD EPYC, Intel Xeon).", "melt, quench and vibrations of the glass with PET-MAD, 6 runs (124 atoms): 1,064 to 1,942 s each on 4 vCPUs (Intel Xeon).", "r²SCAN relaxation of the glass in our DFT code, 6 runs (124 atoms): 402 to 714 s each on 16 vCPUs (AMD EPYC).", "levels of the glass in our DFT code, once with HSE06 and twice with dielectric-dependent PBE0, 6 runs (124 atoms): 261 to 465 s each on 16 vCPUs (AMD EPYC, Intel Xeon).", "melt and quench of the film with PET-MAD, 16 runs (147 atoms): 931 to 3,254 s each on 4 vCPUs (AMD EPYC, Intel Xeon).", "relaxation of the sheet on the film with PET-MAD and D3, 16 runs (183 atoms): 341 to 824 s each on 4 vCPUs (AMD EPYC, Intel Xeon).", "r²SCAN+rVV10 relaxation of the stack in our DFT code, 16 runs (183 atoms): 63 to 159 s each on 16 vCPUs (AMD EPYC)."]}